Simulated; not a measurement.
{"formula": "YSc3Ag2", "space_group": "Pmc2_1", "property": "Bader charges", "method": {"name": "r²SCAN, with Bader's analysis of the density", "program": "our DFT code", "known_error": "In our tests on over 100 crystals, our DFT code's and VASP's mean charges of an element differed by 0.01 e in the median, and by about 0.3 e at most, in perchlorates, where our DFT code's match a calculation with all the electrons."}, "notes": ["Sites are numbered by element in the order of the structure's list, and are given only where an element's atoms differ by 0.05 e or more.", "A Bader charge is not an oxidation state: in a salt it's usually smaller, and in an alloy it also counts how the atoms share the space.", "Our own script averages the atoms' charges, and gives any maximum of the density on a bond between two like atoms of a non-metal or metalloid to those atoms.", "Electrons between the atoms, as in an electride, count as an atom's unless the density has a maximum there."], "values": {"mean_charges_e": {"Y": 1.42, "Sc": 1.34, "Ag": -2.72}, "charges_of_unlike_sites_e": {"Sc1": 1.34, "Sc2": 1.31, "Sc3": 1.36}, "mean_basin_volumes_Å3": {"Y": 18.6, "Sc": 14.4, "Ag": 38.6}}, "structure": {"cell": {"a": 4.808, "b": 8.537, "c": 6.767}, "sites": [["Y", "2a", 0, 0.0659, 0], ["Sc", "2a", 0, 0.3336, 0.3693], ["Sc", "2b", 0.5, 0.1818, 0.6672], ["Sc", "2b", 0.5, 0.4372, 0.0404], ["Ag", "2a", 0, 0.3559, 0.7713], ["Ag", "2b", 0.5, 0.1518, 0.265]], "relaxed_in": "r²SCAN", "starting_structure": "a calculated one from the Alexandria database"}, "ground_state": {"method": "r²SCAN", "program": "our DFT code", "energy_above_hull_meV_per_atom": 14, "magnetic_order": "none"}, "repeats": [{"of": "Bader's analysis", "report": ["The program critic2 divided VASP's r²SCAN density of our DFT code's structure among the atoms by Bader's method.", "Bader charges, in e, as each element's mean: Y +1.41, Sc +1.33 and Ag −2.70.", "Where an element's atoms differ, their charges by site are: Sc1 +1.33, Sc2 +1.30 and Sc3 +1.36."]}], "run_times": {"this_property": ["Our DFT code, r²SCAN single point with Bader charges (12 atoms, 320 k-points): 28 s on 16 vCPUs (Intel Xeon)."]}}